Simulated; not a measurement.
{"series": "added H (3 for each (1×1) cell), on bare B2 (110) faces of the class: metal", "what_changes": "the material, and with it the slab's cell and thickness", "about": "These values are gathered from the members' own records, and the series may have further members that aren't given here. A pair of members is compared in the methods that have both. The methods disagree on it if two put it in opposite orders, each by more than any stated margin, and it's otherwise too close to tell if one is within that margin. Signs are counted likewise. A percentage is null where the mean size is within the margin. Agreement between methods doesn't show that they're right.", "quantities": [{"quantity": "the mean energy of 1/2 H₂(g) → H(surface), in eV", "methods_and_checks": ["r²SCAN+rVV10, on the lowest structures that a search on learned potentials and DFT's relaxations found. A mean or a change counts from the starting surface. RPBE and rev-vdW-DF2 are single points on the r²SCAN+rVV10 structures and lattice, and of those only rev-vdW-DF2 has dispersion. The cell keeps the untreated lattice, so a modified layer can be strained. Energies have no zero-point, thermal or spin–orbit terms, and none is a barrier. Against measurements, r²SCAN+rVV10 overbound atoms on metals by a mean 12% of their bonds (28% for halogens), where RPBE erred by 5%, and its shifts of levels were off by 38%. Both missed our marks."], "members": [{"member": "bare NiAl(110), at 26.0 per nm²", "note": "Back bonds broken in the cell: 12. Added atoms that lie beneath a neighbour: 6. Atoms other than H, N, O, S and halogens that lie over 1.2 Å from the starting places that they best match: 2 Al (up to 2.4 Å; 2 lifted by over 1.5 Å, and at most 1.9) and 2 Ni (up to 2.4 Å). New bonds among the surface's own atoms: 4 Ni–Ni.", "r²SCAN+rVV10": -0.04, "RPBE": 0.17, "rev-vdW-DF2": 0.04}, {"member": "bare RuAl(110), at 23.9 per nm²", "note": "The added atoms lie on the surface, and break none of its back bonds. Its own record lists a doubt.", "r²SCAN+rVV10": -0.53, "RPBE": -0.28, "rev-vdW-DF2": -0.41}], "agreement": {"margin": 0.03, "all methods": {"on_each_member's_sign": {"agree": 1, "disagree": 1}, "on_each_pair's_order": {"agree": 1, "disagree": 0}}, "RPBE against r²SCAN+rVV10": {"on_each_member's_sign": {"agree": 1, "disagree": 1}, "on_each_pair's_order": {"agree": 1, "disagree": 0}, "mean_difference": 0.23, "mean_absolute_difference_as_percent_of_the_mean_size": 80.7, "mean_absolute_difference_in_changes_between_members_as_percent_of_their_mean_size": 8.2}, "rev-vdW-DF2 against r²SCAN+rVV10": {"on_each_member's_sign": {"agree": 1, "disagree": 1}, "on_each_pair's_order": {"agree": 1, "disagree": 0}, "mean_difference": 0.1, "mean_absolute_difference_as_percent_of_the_mean_size": 35.1, "mean_absolute_difference_in_changes_between_members_as_percent_of_their_mean_size": 8.2}}}, {"quantity": "the change of the work function, in eV", "methods_and_checks": [{"for": ["bare NiAl(110), at 26.0 per nm²"], "about": "r²SCAN+rVV10, on the lowest structures that a search on learned potentials and DFT's relaxations found. A mean or a change counts from the starting surface. RPBE and rev-vdW-DF2 are single points on the r²SCAN+rVV10 structures and lattice, and of those only rev-vdW-DF2 has dispersion. The cell keeps the untreated lattice, so a modified layer can be strained. Energies have no zero-point, thermal or spin–orbit terms, and none is a barrier. Against measurements, r²SCAN+rVV10 overbound atoms on metals by a mean 12% of their bonds (28% for halogens), where RPBE erred by 5%, and its shifts of levels were off by 38%. Both missed our marks. A rebuilt layer's shift of levels depends on the structure that its search ended in, which all the methods share. In 76 such layers a second search moved it by a mean 22% (0.24 eV) in r²SCAN+rVV10, and by up to 2 eV, with a change of sign. It moved 78 plain overlayers' shifts by a mean 4%, and seven of those by 0.05 to 0.5 eV."}, {"for": ["bare RuAl(110), at 23.9 per nm²"], "about": "r²SCAN+rVV10, on the lowest structures that a search on learned potentials and DFT's relaxations found. A mean or a change counts from the starting surface. RPBE and rev-vdW-DF2 are single points on the r²SCAN+rVV10 structures and lattice, and of those only rev-vdW-DF2 has dispersion. The cell keeps the untreated lattice, so a modified layer can be strained. Energies have no zero-point, thermal or spin–orbit terms, and none is a barrier. Against measurements, r²SCAN+rVV10 overbound atoms on metals by a mean 12% of their bonds (28% for halogens), where RPBE erred by 5%, and its shifts of levels were off by 38%. Both missed our marks."}], "members": [{"member": "bare NiAl(110), at 26.0 per nm²", "r²SCAN+rVV10": -0.25, "RPBE": -0.16, "rev-vdW-DF2": -0.17}, {"member": "bare RuAl(110), at 23.9 per nm²", "note": "Its own record lists a doubt.", "r²SCAN+rVV10": -0.1, "RPBE": -0.07, "rev-vdW-DF2": -0.14}], "agreement": {"margin": 0.03, "all methods": {"on_each_member's_sign": {"agree": 2, "disagree": 0}, "on_each_pair's_order": {"agree": 0, "disagree": 0, "too_close_to_tell": 1}}, "RPBE against r²SCAN+rVV10": {"on_each_member's_sign": {"agree": 2, "disagree": 0}, "on_each_pair's_order": {"agree": 1, "disagree": 0}, "mean_difference": 0.06, "mean_absolute_difference_as_percent_of_the_mean_size": 34.3, "mean_absolute_difference_in_changes_between_members_as_percent_of_their_mean_size": 40.0}, "rev-vdW-DF2 against r²SCAN+rVV10": {"on_each_member's_sign": {"agree": 2, "disagree": 0}, "on_each_pair's_order": {"agree": 0, "disagree": 0, "too_close_to_tell": 1}, "mean_difference": 0.02, "mean_absolute_difference_as_percent_of_the_mean_size": 34.3, "mean_absolute_difference_in_changes_between_members_as_percent_of_their_mean_size": 80.0}}}]}